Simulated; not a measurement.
{"formula": "SrMgOsO6", "space_group": "P312", "property": "refractive index and optical absorption", "method": {"name": "r²SCAN by independent particles, moved to HSE06's gap, without excitons, local fields, phonons or spin–orbit coupling", "program": "dft", "known_error": "In our tests on 54 crystals with direct gaps over 1.2 eV, it missed the refractive index measured below the gap by 3% on average, while Abbe numbers were about a quarter too high, and absorption near the edge was often only half the measured."}, "notes": ["If p, d or f levels of Os form a band edge, spin–orbit coupling mixes them, which can brighten a weak or forbidden transition, though not one that parity forbids.", "The onsets share the error of HSE06's gap. In our tests on 13 compounds of Ru, Rh or Os without moments, to which it gave under 2.3 eV, HSE06's gap was always wider than the measured one, by 0.35 eV on average.", "The remaining notes are on the crystal's structure and ground state.", "The gap in r²SCAN is typically 20 to 30% too narrow, by our tests."], "caution": "Some of these results are doubtful; see the notes after them.", "structure": {"cell": {"a": 5.211, "c": 5.259}, "sites": [["Sr", "1a", 0, 0, 0], ["Mg", "1d", "1/3", "2/3", 0.5], ["Os", "1f", "2/3", "1/3", 0.5], ["O", "6l", 0.3931, 0.029, 0.7016]], "relaxed_in": "r²SCAN", "starting_structure": "a calculated one from the Alexandria database"}, "values": {"refractive_index_at_long_wavelengths": 2.35, "electronic_permittivity": 5.5, "refractive_index_at_589_nm": 2.62, "refractive_index_at_589_nm_by_polarisation": {"across c": 2.62, "along c": 2.61}, "birefringence_at_long_wavelengths": 0.018, "birefringence_at_589_nm": 0.013, "abbe_number": null, "onset_of_direct_absorption_at_1_per_μm_eV": 2.67, "onset_above_band_gap_eV": 0.3, "onset_of_direct_absorption_at_10_per_μm_eV": 2.91, "direct_absorption_at_589_nm_per_μm": 0, "efficiency_of_an_ideal_solar_cell_0.5_μm_thick_by_direct_absorption_percent": 8.5}, "ground_state": {"method": "r²SCAN", "program": "dft", "energy_above_hull_meV_per_atom": 23, "magnetic_order": "none"}, "notes_on_the_results": {"notes": ["Every transition is moved up by 0.93 eV, which makes the least direct gap 2.54 eV, as in HSE06. The band gap in HSE06 is 2.37 eV, and without phonons nothing is absorbed between the two.", "The transition across r²SCAN's least direct gap, at Γ, is forbidden or nearly so: its Kane energy 2|p|²/m is under 0.01 eV. The first transition at that point whose mean Kane energy is 1 eV or more lies 0.94 eV higher.", "The polarisations' onsets lie close together: their spread, from where one reaches 1 per μm to where all do, is 0.08 eV.", "Up to 10 eV, the mean ε₂, smoothed by 0.1 eV, has peaks of 14 at 3.9 eV, 3.3 at 5.5 eV, 0.38 at 7.2 eV and 5.4 at 9.2 eV.", "The mean index rises by 0.3364 from 656 to 486 nm, for an Abbe number of 4.8, which doesn't count, since the crystal absorbs at or near those wavelengths.", "Sunlight (AM1.5G) offers 7.9 mA/cm² above the band gap of 2.37 eV, of which a film 500 nm thick on a mirror, with no reflection at its front, absorbs 4.5 by direct transitions. With only the radiative loss of a perfect absorber with that gap, a film's efficiency would be 8.5%.", "Spin–orbit coupling, which is left out, narrows the least direct gap by 0.07 eV, and may move the onsets by as much."]}, "run_times": {"this_property": ["HSE06 single point with band energies (9 atoms, 5×5×5 k-mesh, bands at 4 k-points): 22 s on 16 vCPUs (Intel Xeon).", "r²SCAN single point with independent-particle optics (9 atoms, 150 k-points, 75-point k-mesh for the optics, 74 bands, k·p interpolation between the k-points): 46 s on 4 vCPUs (Intel Xeon).", "r²SCAN single point with independent-particle optics (9 atoms, 150 k-points, 1 k-point for the optics, 24 empty bands): 21 s on 4 vCPUs (Intel Xeon).", "Together these used 10 vCPU-minutes."]}}